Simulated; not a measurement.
{"formula": "SrUO4", "space_group": "R-3m", "property": "relaxed structure and formation energy", "method": {"name": "r²SCAN", "program": "dft", "known_error": "On compounds of Pa to Cm in our tests, with or without rVV10, it missed over 50 measured formation enthalpies by 0.07 to 0.08 eV per atom and 147 volumes by 2.2% on average."}, "notes": ["A learned potential took the relaxation's first steps, and DFT finished it. No distortion of lower symmetry was looked for, except any that an order of spins or orbitals brings, so the crystal may be unstable against one.", "The values with spin–orbit coupling rest on a further run, with no atom moved. All the others leave it out. With Pa to Cm we haven't tested the coupling's effect on the formation energy against measurement, and it can differ much between functionals and between programs.", "The hull is built from a list of measured and predicted phases of these elements, in the same method. Most of those were relaxed by a learned potential and then loosely by DFT, which in a few left the potential's cell as it was.", "In our tests the cohesive energies of Th to Cm missed by up to 1 eV per atom.", "A label such as O1 counts that element's sites, in the structure's order.", "The formation energy is relative to fcc Sr (ferromagnetic in r²SCAN, unlike the real metal; the moments lower that metal by about 8 meV per Sr atom), α-U and O₂ molecules.", "The relaxed crystal is itself among the listed phases, one from the Materials Project.", "Uranium has no stable isotope, so this crystal is radioactive.", "Where empty 5f levels set the gap, that in r²SCAN can be far narrower than a hybrid functional's, and we haven't tested it against measurement.", "With spin–orbit coupling a gap in r²SCAN is usually too narrow, so it needn't be nearer the real one than the gap without."], "structure": {"cell": {"a": 3.921, "c": 18.556}, "sites": [["Sr", "3a", 0, 0, 0], ["U", "3b", 0, 0, 0.5], ["O", "6c", 0, 0, 0.1402], ["O", "6c", 0, 0, 0.3938]], "relaxed_in": "r²SCAN", "before_relaxation": {"source": "a calculated one from the Materials Project", "space_group": "R-3m", "cell": {"a": 3.917, "c": 18.586}, "sites": [["Sr", "3a", 0, 0, 0], ["U", "3b", 0, 0, 0.5], ["O", "6c", 0, 0, 0.1405], ["O", "6c", 0, 0, 0.3938]]}}, "values": {"formation_energy_eV_per_atom": -3.451, "energy_above_hull_meV_per_atom": 0, "cohesive_energy_eV_per_atom": 6.55, "band_gap_eV": 2.3, "gap_is_direct": false, "least_direct_gap_eV": 2.62, "density_g_per_cm3": 7.86, "volume_Å3_per_atom": 13.72, "magnetic_order": "none", "formation_energy_with_spin_orbit_eV_per_atom": -3.485, "band_gap_with_spin_orbit_eV": 2.14, "least_direct_gap_with_spin_orbit_eV": 2.4, "dimensions_of_bonding": 3, "is_polar": false, "nearest_neighbours_Å": {"U–O": 1.97, "Sr–O": 2.53}, "neighbours": {"Sr": "8 O (6 at 2.53 and 2 at 2.60 Å)", "U": "8 O (2 at 1.97 and 6 at 2.32 Å, the nearest two 180° apart) [distorted UO₈ cube]", "O1": "3 U at 2.32 Å and 1 Sr at 2.60 Å", "O2": "1 U at 1.97 Å and 3 Sr at 2.53 Å"}, "shortest_distances_of_other_pairs_Å": {"Sr–U": 3.83, "Sr–Sr": 3.92, "U–U": 3.92}, "lowest_mixture_of_other_formulas": [{"formula": "Sr5U5O19", "space_group": "P1", "share_of_atoms": 0.967, "formation_energy_eV_per_atom": -3.503, "structure_is_from": "the Materials Project"}, {"formula": "O2", "space_group": "C2/m", "share_of_atoms": 0.033, "formation_energy_eV_per_atom": -0.028, "structure_is_from": "the Materials Project"}], "energy_above_that_mixture_meV_per_atom": -64}, "measured": ["Measured: formation enthalpy -3.4368 eV/atom (α, 298.15 K, solution calorimetry).", "Measured: formation enthalpy -1989.6 kJ/mol (α, 298.15 K, critically selected value from earlier measurements).", "Measured: formation enthalpy -1990.3 kJ/mol (α, 298.15 K, solution calorimetry)."], "notes_on_the_results": {"notes": ["Through its 8 O, Sr shares edges with 6 Sr and 6 U. Through its 8 O, U shares edges with 6 Sr and 6 U.", "Another structure of this formula, one from the Materials Project in space group Pbcm, lies 19 meV per atom above the crystal.", "No moments survive from a start with parallel spins.", "The band gap is indirect, from a point near k = (0.2, 0, 0.93) to the zone-boundary point k = (0.5, 0, 0.5). The least direct gap lies at a point near k = (0.23, 0.05, 0.94). Here k is in the reciprocal axes of the conventional cell."]}, "run_times": {"relaxation_and_ground_state": ["r²SCAN single point, 3 runs (6 atoms): from 5 s (108 k-points) to 8 s (500 k-points) on 4 vCPUs (AMD EPYC), summing to 21 s.", "r²SCAN relaxation (6 atoms, 108 k-points, 6 steps): 11 s on 4 vCPUs (AMD EPYC).", "r²SCAN single point with band energies, 2 runs (6 atoms, 108 k-points): 4 s (bands at 31 k-points) and 7 s (bands at 90 k-points) on 4 vCPUs (AMD EPYC).", "r²SCAN+SOC single point with band energies (6 atoms, 108 k-points, bands at 11 k-points): 17 s on 4 vCPUs (AMD EPYC).", "r²SCAN+SOC single point with band energies (6 atoms, 108 k-points, with a search for the band edges over many further k-points): 23 s on 16 vCPUs (AMD EPYC).", "Together these used 10 vCPU-minutes."]}}